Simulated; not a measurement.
{"formula": "Sc2FeRu5Si2", "space_group": "P4/mbm", "property": "magnetic ground state among collinear orders", "method": {"name": "r²SCAN", "program": "dft", "known_error": "On metals of V to Ni other than oxides and halides in our tests, it told rightly whether a magnet has a net moment or is an antiferromagnet in 82 of 96, made strong magnets' net moments 14% too large on average, and gave moments to 13 of 22 that have no magnetic order. Its competing phases and elements may have used any of our builds. Put on one zero, their energies agreed within 0.13 meV per atom in nine of ten, but about one magnetic run in fifty ended in another state."}, "notes": ["The moments are spins alone, and a site's is that within a sphere whose radius is about 0.4 of its atom's shortest bond.", "A label such as Ru2 counts that element's sites, in the structure's order.", "r²SCAN puts the magnetic metals Cr, Fe and Co too low in energy beside many of their compounds, so one that has been made can seem unstable, most of all where that element is among its competing phases.", "Plain r²SCAN's moments in the antiferromagnetic metals that we tested were about right where the measured ones are large, but 1 to 2 μB too high where those are about 2 μB or less. Plain r²SCAN also gives moments, small or large, to many metals that have no magnetic order."], "caution": "Some of these results are doubtful; see the notes after them.", "structure": {"cell": {"a": 9.637, "c": 3.163}, "sites": [["Sc", "4g", 0.1712, 0.6712, 0], ["Fe", "2a", 0, 0, 0], ["Ru", "2c", 0, 0.5, 0.5], ["Ru", "8j", 0.0697, 0.2027, 0.5], ["Si", "4g", 0.3699, 0.8699, 0]], "relaxed_in": "r²SCAN", "starting_structure": "a calculated one from the Alexandria database"}, "values": {"magnetic_order": "antiferromagnetic", "kind_of_order_is_decided_in_this_method": true, "net_moment_μB_per_formula_unit": 0.0, "site_moments_μB": {"Sc": [0.06, -0.06, 0.0], "Fe": [3.24, -3.24], "Ru2": [0.23, -0.23, 0.2, -0.2]}, "list_of_orders": [{"order": "the ground state's order (spins opposed in none of the Fe–Fe pairs at 3.16 Å and half at 6.81 Å)", "energy_meV_per_magnetic_atom": -3.4}, {"order": "parallel spins", "energy_meV_per_magnetic_atom": 0}, {"order": "spins opposed in none of the Fe–Fe pairs at 3.16 Å and all at 6.81 Å", "energy_meV_per_magnetic_atom": 6.2}, {"order": "spins opposed in half of the Fe–Fe pairs at 3.16 Å and all at 6.81 Å", "energy_meV_per_magnetic_atom": 65}, {"order": "spins opposed in all of the Fe–Fe pairs at 3.16 Å and all at 6.81 Å", "energy_meV_per_magnetic_atom": 153}]}, "ground_state": {"method": "r²SCAN", "program": "dft", "energy_above_hull_meV_per_atom": 19}, "notes_on_the_results": {"notes": ["By their coarse meshes of k-points, the list's energies can be several meV off.", "Spins are parallel out to 6.33 Å, and opposed in half of the Fe–Fe pairs at 6.81 Å and in half at 7.51 Å. The spins form alternating (110) layers, 6.8 Å apart.", "This is the lowest state found from ten collinear starts. The list's distances and energies, per Fe, are from rougher runs with fewer k-points, on the structure relaxed from parallel spins. With the two compared states relaxed and with the full k-points, this state lies 8.8 meV per Fe below parallel spins. The list leaves out further states, from +76 up."]}}